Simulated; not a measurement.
{"fragment": "cyclo[C(CC)CHCHC(CH2)CHCH]", "formula": "C9H6", "face": "Ru(0001)", "about": "Part of a network of reactions for the thermal atomic layer deposition of Ru on itself. The slab was cut from the crystal at rev-vdW-DF2's lattice (a = 2.711, c = 4.276 Å), and is 6.4 Å thick, with its lowest 50% of atoms held. In rev-vdW-DF2's tests of this slab with Cl, CO and an adatom, a finer k-mesh than the energies' moved an energy of adsorption by up to 0.01 eV (0.5%), a wider cell (where the site was the same) by 0.01 eV (0.6%), and more held layers by 0.07 eV (3.3%), where the percentages are of those energies' mean size.", "method": "Plane-wave PAW DFT. rev-vdW-DF2 made the structures and vibrations, from starts that learned potentials proposed, and r²SCAN+rVV10, optB88-vdW and RPBE are single points on those structures. optB88-vdW is close kin to rev-vdW-DF2, so their agreement shows little, and RPBE has no dispersion, so it binds large fragments too weakly. A star marks what is adsorbed. Each fragment is alone in its cell on a clean face, where a film that grows is crowded and rough. Energies are electronic, with no zero-point energy unless they say so. The slab is Ru64, with its lowest 32 atoms held, in a cell of 1.02 nm² by 22.5 Å, with a dipole correction. Its k-mesh is 2×2 shifted for structures and 3×3 shifted for energies, which are extrapolated from a Gaussian smearing of 0.2 eV. Each energy had a search for lower electronic states. rev-vdW-DF2's also tested for a magnet, and the other methods have spin only where it found one. Free molecules and solids were relaxed in rev-vdW-DF2 too, in cells and meshes of their own, and each method has one cutoff for them and the slab. Atoms count as bonded within 1.22 times the sum of their covalent radii plus 0.1 Å, and hollows of different stacking aren't told apart. Wavenumbers are with the slab held still, so by the reduced mass the stretch of a bond to one of its atoms is too low, by up to about half where that atom is much the lighter.", "search": "The learned potential PET-MAD relaxed 112 starts, which were made by docking it at random sites. It then tried 96 changes to the lowest. Another learned potential relaxed 144 more starts. DFT relaxed 4 of the proposed structures.", "known_errors": ["Against 9 binding energies of H, O and small molecules on Ru, Rh and Ir, derived from measurements, the mean absolute error was 0.33 eV (29% of the mean size) in rev-vdW-DF2, 0.49 (43%) in r²SCAN+rVV10, 0.33 (29%) in optB88-vdW and 0.29 (25%) in RPBE. In rev-vdW-DF2, all of them were too strong. RPBE's error is mostly that of NH₃ and two alkanes, which it binds too weakly or not at all. In rev-vdW-DF2, 7 differences between them of over 0.2 eV (0.61 on average) were 25% off, and 100% had the right sign. So rev-vdW-DF2 missed our pass mark (0.2 eV and 25%, with differences under 50% off and 85% right in sign). Trends between faces are barely tested. No measured case had a halogen, a precursor or a large ligand, or was on Mo or a compound.", "A random 75 early fragments were searched again, about three times as hard and from another seed. In rev-vdW-DF2 that found a state over 0.1 eV lower (3% of a mean formation energy) in 6 of them, by at most 0.8 eV. The larger ones among them had had about 50 to 65 starts on PET-MAD, where later ones have 112."], "first_starts_that_became_something_else_on_PET-MAD": {"cyclo[C(CC)CHCC(CH2)CHCH]* + H*": 5, "cyclo[C(CC)CCHC(CH2)CHCH]* + H*": 2, "[C][C][C]1[CH]2[C][C]([CH2])[CH][CH]12* + H*": 1, "[C][C][C]1[CH][CH]2[C]([CH2])[CH]2[CH]1*": 1, "others": 2}, "formation_energy_eV": {"reaction": "9 CH4(g) → cyclo[C(CC)CHCHC(CH2)CHCH]* + 15 H2(g)", "rev-vdW-DF2": 7.92, "r²SCAN+rVV10": 8.88, "optB88-vdW": 8.21, "RPBE": 11.43, "range": "3.51 eV, 39% of their mean size (0.96 eV without RPBE)", "signs": "agree"}, "in_rev-vdW-DF2": {"bonded": "C to 3 Ru (×2); C to 1 Ru (×7)", "bonds_to_the_slab_Å": {"C1–Ru(s)": [2.01, 2.11, 2.12], "C2–Ru(s)": [2.15, 2.31, 2.41], "C3–Ru(s)": [2.25], "C4–Ru(s)": [2.24], "C6–Ru(s)": [2.24], "C8–Ru(s)": [2.45], "C9–Ru(s)": [2.22], "C12–Ru(s)": [2.19], "C14–Ru(s)": [2.25]}, "own_bonds_Å": {"C1–C2": 1.38, "C2–C3": 1.45, "C3–C4": 1.44, "C4–C6": 1.47, "C6–C8": 1.44, "C8–C9": 1.46, "C8–C12": 1.46, "C3–C14": 1.48, "C12–C14": 1.42}, "bader_charge_e": -1.2, "bader_charges_e": {"C1": -0.45, "C2": -0.34, "C3": -0.02, "C4": -0.1, "C6": -0.12, "C8": -0.06, "C9": -0.18, "C12": -0.11, "C14": -0.11}, "work_function_eV": {"clean": 5.3, "with_it": 4.36}, "d_band_centre_of_the_bonded_atoms_when_clean_eV": -1.46, "largest_move_of_a_slab_atom_Å": 0.16, "wavenumbers_cm-1": "61 130 171 291 321 330 337 352 364 413 433 464 481 525 546 581 600 619 687 732 769 792 804 844 941 948 958 1029 1047 1101 1169 1220 1277 1318 1361 1377 1387 1411 1435 2858 3004 3052 3054 3063 3065", "poses_and_their_eV_above_it_on_the_structures_mesh": [["C to 3 Ru (×2); C to 1 Ru (×7)", 0.0], ["C to 3 Ru; C to 2 Ru; C to 1 Ru (×6)", 0.12], ["C to 3 Ru; C to 1 Ru (×8)", 0.22], ["C to 3 Ru (×2); C to 1 Ru (×6); C to 2 Ru", 0.23]], "structure_Å": "C1 0.00 0.00 1.37; C2 -1.21 0.60 1.66; C3 -1.86 1.82 2.08; C4 -3.30 1.97 2.18; H5 -3.89 1.13 2.54; C6 -3.91 3.30 2.19; H7 -4.92 3.39 2.61; C8 -3.09 4.49 2.15; C9 -3.62 5.85 2.09; H10 -3.07 6.61 2.67; H11 -4.71 5.93 2.29; C12 -1.65 4.33 2.24; H13 -1.07 5.18 2.62; C14 -1.04 3.04 2.18; H15 -0.01 2.92 2.52; Ru(s) -1.47 -0.88 0.11; Ru(s) 1.34 -0.81 0.10; Ru(s) 0.02 1.57 -0.04; Ru(s) -2.76 1.51 0.05; Ru(s) -4.10 3.82 0.01; Ru(s) -2.81 6.24 0.07; Ru(s) -1.29 3.91 0.12"}, "run_times": ["a search for a fragment's poses with the learned potential PET-MAD (79 atoms): 468 s on 16 vCPUs (AMD EPYC).", "relaxations with a learned potential, and not DFT (79 atoms): 26 s on one shared H100.", "rev-vdW-DF2 relaxation of a slab, 5 runs (64 to 79 atoms): 29 to 160 s each on 16 vCPUs (AMD EPYC).", "rev-vdW-DF2 single point on a slab, with a search for lower electronic states, 3 runs (64 to 79 atoms): 16 to 310 s each on 16 vCPUs (AMD EPYC).", "r²SCAN+rVV10 single point on a slab, with a search for lower electronic states, 2 runs (64 to 79 atoms): 126 to 130 s each on 16 vCPUs (AMD EPYC).", "optB88-vdW single point on a slab, with a search for lower electronic states, 2 runs (64 to 79 atoms): 32 to 48 s each on 16 vCPUs (AMD EPYC).", "RPBE single point on a slab, with a search for lower electronic states, 2 runs (64 to 79 atoms): 24 to 36 s each on 16 vCPUs (AMD EPYC).", "rev-vdW-DF2 force constants of an adsorbate by finite differences in the DFT code, 3 runs (79 atoms): 354 to 439 s each on 16 vCPUs (AMD EPYC)."]}